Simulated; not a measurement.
{"material": "amorphous AlN", "defect": "Ni in place of Al", "method": "These results are calculated by density functional theory, in the hybrid HSE06 unless a key names another functional. The film is modelled by 6 periodic cells, with no surface, which were chosen from 12 for a low energy and a wide gap. First the learned potential PET-MAD-S 1.6 quenched them from the melt at about 100 K/ps, with springs to keep hot anions from pairing. r²SCAN then aged each by keeping whichever of over 100 local disturbances lowered it, and r²SCAN+rVV10 relaxed it to zero stress. Plain r²SCAN then relaxed its atoms once more. Each site is a random Al atom of a cell. The film only relaxes about the defect, and isn't melted or annealed with it, so an impurity that was there during growth may be bonded otherwise. Our plane-wave PAW DFT code relaxed each charge at fixed volume and spin, first in r²SCAN (500 eV) from distorted starts and from the neighbouring charges' structures, and then in HSE06 (450 eV) from the best of those, at the k-point (¼, ¼, ¼), with Γ too for the band edges. Spin–orbit coupling and zero-point motion are left out. Charged cells have Kumagai and Oba's correction, and vertical levels that of Gake et al., both in our own code, with the film's dielectric constants from perturbation theory in r²SCAN, at Γ in one to three of its cells.", "known_error": "In our tests, mostly on vacancies, H and main-group guests in oxides and nitrides, a site's thermodynamic level in HSE06 moved by 0.05 eV in VASP at the same structures (root mean square), by 0.2 in a cell four times as large, and by 0.2 with 60% more starts, which moved a mean of six sites by 0.1. Most hardly moved, and a few by 1 eV or more. Those starts moved HSE06's vertical levels by 0.4 eV, and formation energies in both HSE06 and r²SCAN by 0.2, apart from two sites in Si₃N₄. Where we compared them, HSE06's gaps of such cells lay from about 1.5 eV under measured ones (SiO₂ and AlN) to about 1 over (Nb₂O₅), so whether a level near an edge is in a real film's gap isn't settled.", "check_against_measurements": "We found no measured level of an identified defect in an amorphous nitride. In HSE06, eleven vertical levels in amorphous oxides were 0.9 eV from measured absorption, photoemission and detrapping energies (root mean square), which misses our bar of 0.6, though an absorption also has the attraction that these leave out. The error in a change was 1.2 eV, against 2.1 for predicting none. HSE06's thermodynamic levels in two silicate glasses failed against redox potentials in melts: under 80% of pairs were in order, and changes were worse than predicting none. A melt compensates each charge and these cells don't, and the errors follow the defect's charge, by about 1 eV for each unit.", "definitions": "A level is the Fermi level at which two relaxed charges are equal in energy, whatever barrier lies between them. A vertical level keeps the atoms of its first charge, and has no attraction between electron and hole. Each method's edges are its own highest filled and lowest empty levels of the same cell with nothing added. They can be tail states, and they and the film's own traps can lie on the miscoordinated atoms that a fast quench leaves. U is the level at which a charge gains an electron less that at which it loses one. It is given only at sites where every carrier is on or beside the defect, and the spin on the Ni changes in both steps with no bond between anions made or broken, so its mean needn't be the difference of the mean levels. A carrier counts as spread if under about half of it lies in a sphere of 15 atoms' volume. So small a cell can't hold a shallow, hydrogen-like state. A state with no unpaired electron is spin-restricted. Each method has its own state of each charge, which is the lowest that it found, except that one with a spread carrier has to be 0.7 eV lower to count, and one with a carrier trapped elsewhere 0.5 eV. Charges that weren't tried can be lower, as the film itself can trap further carriers. A bond is any contact within 0.45 Å of the covalent radii's sum that no third atom bridges at over 80°. Formation energies have the Fermi level at the method's own valence edge, and exchange atoms with fcc Ni and fcc Al. They leave out what the glass itself gained, where undoing the defect shows a gain. If the Ni held all the change, its formal valence would be the charge plus 3. An atom's spin or share is that in its Voronoi cell.", "charges_tried": ["+1", "0", "−1", "−2"], "site": "1 of 6", "place_angstrom": [5.3, 0.27, 7.46], "bonds_of_the_Al_that_was_there_in_r2scan": "N at 1.80, N at 1.91, N at 1.95, N at 1.96 Å", "the_host_cells_atoms_by_number_of_bonds_in_r2scan": {"Al": {"3": 3, "4": 49, "5": 2}, "N": {"3": 2, "4": 51, "5": 1}}, "structure_before_relaxing_made_from_the_r2scan_host": {"lattice_angstrom": [[10.972, -0.127, -0.09], [-0.129, 10.337, -0.141], [-0.092, -0.14, 10.443]], "positions_angstrom": {"Al1": [5.47, 5.63, 4.34], "Al2": [7.01, 1.34, 4.86], "Al3": [6.74, 2.03, 1.72], "Al4": [10.19, 6.32, 4.29], "Al5": [3.84, 8.6, 9.27], "Al6": [10.75, 4.83, 9.37], "Al7": [0.8, 8.57, 9.4], "Al8": [9.38, 4.44, 1.67], "Al9": [1.65, 6.93, 5.14], "Al10": [2.84, 5.23, 2.66], "Al11": [7.05, 6.81, 0.55], "Al12": [7.99, 4.62, 7.83], "Al13": [0.64, 9.15, 3.95], "Al14": [5.4, 4.92, 1.94], "Al15": [9.89, 7.21, 7.39], "Al16": [7.62, 1.52, 7.86], "Al17": [8.82, 9.22, 3.79], "Al18": [3.38, 9.88, 4.87], "Al19": [5.1, 5.78, 8.97], "Al20": [0.51, 3.76, 3.93], "Al21": [2.85, 6.71, 0.05], "Al22": [0.71, 2.56, 0.64], "Al23": [5.67, 0.58, 10.02], "Al24": [2.01, 1.23, 3.03], "Al25": [10.78, 9.93, 0.9], "Al26": [3.81, 2.55, 0.87], "Al27": [4.61, 7.52, 6.63], "Al28": [10.83, 4.55, 6.49], "Al29": [7.0, 8.49, 8.48], "Al30": [8.34, 4.03, 4.35], "Al31": [1.98, 2.13, 6.27], "Al32": [9.34, 7.15, -0.18], "Al33": [4.79, 7.89, 2.25], "Al34": [5.08, 0.34, 2.57], "Al35": [6.36, 3.67, 9.68], "Al36": [7.57, 9.3, 1.2], "Al37": [2.52, 3.76, 8.76], "Al38": [2.58, 9.75, 1.14], "Al39": [0.64, 7.19, 1.79], "Al40": [4.37, 2.76, 3.86], "Al41": [7.81, 6.54, 2.83], "Al42": [3.14, 4.66, 5.68], "Al43": [10.6, 0.41, 8.47], "Al44": [9.1, 2.41, 10.29], "Al45": [0.74, 9.64, 6.51], "Al46": [8.67, 9.6, 6.28], "Al47": [2.26, 6.15, 7.94], "Al48": [7.73, 6.75, 5.73], "Al49": [2.4, 0.83, 9.16], "Al50": [5.85, 8.85, 4.79], "Al51": [9.99, 1.54, 5.62], "Al52": [9.47, 1.6, 2.7], "Al53": [5.18, 3.38, 6.76], "N54": [8.71, 6.1, 1.23], "N55": [3.77, 8.3, 0.71], "N56": [3.51, 0.99, 1.84], "N57": [4.13, 0.13, 9.01], "N58": [1.88, 8.89, 5.3], "N59": [8.19, 7.98, 7.05], "N60": [5.94, 7.04, 5.39], "N61": [6.19, 1.79, 6.59], "N62": [10.28, 0.98, 10.23], "N63": [6.8, 0.02, 8.61], "N64": [6.06, 4.54, 7.99], "N65": [1.33, 0.89, 7.56], "N66": [0.32, 3.02, 5.7], "N67": [9.24, 0.91, 7.22], "N68": [8.5, 4.9, 6.07], "N69": [7.76, 8.08, 10.09], "N70": [6.0, 5.39, 0.2], "N71": [1.4, 10.07, 10.19], "N72": [8.68, 7.36, 4.2], "N73": [1.93, 4.93, 4.28], "N74": [0.96, 4.72, 8.14], "N75": [0.52, 7.38, 3.55], "N76": [1.17, 9.91, 2.4], "N77": [2.24, 7.64, 8.94], "N78": [10.5, 3.85, 0.26], "N79": [7.4, 9.87, 4.85], "N80": [2.93, 1.44, 4.68], "N81": [0.0, 6.48, 6.11], "N82": [4.41, 6.22, 2.89], "N83": [2.27, 2.5, 10.09], "N84": [6.92, 4.95, 3.31], "N85": [10.84, 8.04, 0.34], "N86": [8.68, 2.14, 4.41], "N87": [3.38, 5.31, 9.24], "N88": [8.44, 2.71, 1.56], "N89": [4.63, 9.35, 6.15], "N90": [3.94, 3.73, 2.26], "N91": [9.92, 4.64, 3.47], "N92": [5.26, 7.59, 8.43], "N93": [9.4, 5.9, 8.72], "N94": [4.79, 4.11, 5.09], "N95": [5.9, 1.79, 3.42], "N96": [3.23, 3.27, 7.09], "N97": [8.01, 3.02, 8.94], "N98": [3.1, 6.41, 6.32], "N99": [10.26, 9.9, 5.0], "N100": [9.12, 10.03, 2.12], "N101": [0.51, 2.34, 2.6], "N102": [4.54, 9.26, 3.49], "N103": [6.39, 0.22, 1.23], "N104": [1.79, 5.93, 1.28], "N105": [6.67, 7.82, 2.07], "N106": [5.6, 2.51, 0.18], "N107": [10.71, 8.84, 7.85], "Ni108": [5.3, 0.27, 7.46]}}, "gap_in_hse06_ev": 3.72, "gap_in_r2scan_ev": 2.96, "levels": [{"charges": "+1/0", "above_valence_edge_in_hse06_ev": 0.36, "below_conduction_edge_in_hse06_ev": 3.36, "above_valence_edge_in_r2scan_ev": 0.19}, {"charges": "0/−1", "above_valence_edge_in_hse06_ev": 1.38, "below_conduction_edge_in_hse06_ev": 2.34, "above_valence_edge_in_r2scan_ev": 1.22}, {"charges": "−1/−2", "above_valence_edge_in_hse06_ev": 3.88, "below_conduction_edge_in_hse06_ev": -0.15, "above_valence_edge_in_r2scan_ev": 3.19, "notes_on_hse06": ["Here it lies above the conduction edge, so charge −2 is at best metastable."]}], "vertical_levels": [{"from_charge": "+1", "to_charge": "0", "above_valence_edge_in_hse06_ev": 1.08, "below_conduction_edge_in_hse06_ev": 2.64}, {"from_charge": "0", "to_charge": "−1", "above_valence_edge_in_hse06_ev": 2.22, "below_conduction_edge_in_hse06_ev": 1.51}, {"from_charge": "−1", "to_charge": "0", "above_valence_edge_in_hse06_ev": 0.65, "below_conduction_edge_in_hse06_ev": 3.07}, {"from_charge": "−1", "to_charge": "−2", "above_valence_edge_in_hse06_ev": 4.54, "below_conduction_edge_in_hse06_ev": -0.82, "notes_on_hse06": ["Here it lies within the conduction band."]}, {"from_charge": "−2", "to_charge": "−1", "above_valence_edge_in_hse06_ev": 3.13, "below_conduction_edge_in_hse06_ev": 0.6}], "u_by_charge_in_hse06_ev": {"0": 1.02, "−1": 2.5}, "states_in_hse06": [{"charge": "+1", "unpaired_electrons": 2, "carriers": "on or beside the defect", "lowest_of_the_charges_tried_at_fermi_levels": "below 0.36 eV", "formation_energy_in_r2scan_ev": 4.27, "correction_included_in_hse06_ev": 0.25, "bonds_of_the_added_Ni": "N at 1.78, N at 1.89, N at 1.92, N at 1.98 Å", "atoms_with_most_spin": [{"atom": "Ni108", "spin": 1.4}, {"atom": "N89", "spin": 0.38, "from_the_added_atom_angstrom": 1.8, "bonds": "Ni at 1.78, Al at 1.90, Al at 1.95, Al at 1.97 Å"}, {"atom": "N61", "spin": 0.13, "from_the_added_atom_angstrom": 2.0, "bonds": "Al at 1.90, Al at 1.93, Al at 1.97, Ni at 1.98 Å"}], "other_minima": [{"uncorrected_energy_over_this_in_hse06_ev": -0.21, "unpaired_electrons": 4, "carriers": "some trapped elsewhere in the film"}, {"uncorrected_energy_over_this_in_hse06_ev": 0.17, "unpaired_electrons": 0}], "unpaired_electrons_tried_in_either_method": [0, 2, 4], "starts": {"HSE06": 3, "r²SCAN": 18}, "largest_force_ev_per_angstrom": 0.024}, {"charge": "0", "unpaired_electrons": 1, "carriers": "on or beside the defect", "lowest_of_the_charges_tried_at_fermi_levels": "above 0.36 eV and below 1.38 eV", "formation_energy_in_r2scan_ev": 4.46, "bonds_of_the_added_Ni": "N at 1.87, N at 1.91, N at 1.93, N at 2.01 Å", "atoms_with_most_spin": [{"atom": "Ni108", "spin": 0.97}], "other_minima": [{"uncorrected_energy_over_this_in_hse06_ev": 0.05, "unpaired_electrons": 3}], "unpaired_electrons_tried_in_either_method": [1, 3], "starts": {"HSE06": 2, "r²SCAN": 9}, "largest_force_ev_per_angstrom": 0.004, "relaxed_positions_of_atoms_that_moved_over_0.15_angstrom": {"Ni108": [5.25, 0.4, 7.51]}}, {"charge": "−1", "unpaired_electrons": 2, "carriers": "on or beside the defect", "lowest_of_the_charges_tried_at_fermi_levels": "above 1.38 eV", "formation_energy_in_r2scan_ev": 5.68, "correction_included_in_hse06_ev": 0.12, "bonds_of_the_added_Ni": "N at 1.91, N at 2.06, N at 2.08, N at 2.10 Å", "atoms_with_most_spin": [{"atom": "Ni108", "spin": 1.64}, {"atom": "N63", "spin": 0.11, "from_the_added_atom_angstrom": 2.1, "bonds": "Al at 1.85, Al at 1.86, Al at 1.88, Ni at 2.06 Å"}], "unpaired_electrons_tried_in_either_method": [0, 2], "starts": {"HSE06": 1, "r²SCAN": 11}, "largest_force_ev_per_angstrom": 0.032, "relaxed_positions_of_atoms_that_moved_over_0.15_angstrom": {"N57": [4.1, 0.07, 9.14], "N61": [6.35, 1.93, 6.51], "Ni108": [5.23, 0.42, 7.44]}}, {"charge": "−2", "unpaired_electrons": 1, "carriers": "on or beside the defect", "formation_energy_in_r2scan_ev": 8.87, "correction_included_in_hse06_ev": 0.66, "bonds_of_the_added_Ni": "N at 2.00, N at 2.14, N at 2.15, N at 2.17 Å", "atoms_with_most_spin": [{"atom": "Ni108", "spin": 0.96}], "other_minima": [{"uncorrected_energy_over_this_in_hse06_ev": -0.21, "unpaired_electrons": 1, "carriers": "some trapped elsewhere in the film"}, {"uncorrected_energy_over_this_in_hse06_ev": -0.21, "unpaired_electrons": 3, "carriers": "some trapped elsewhere in the film"}], "unpaired_electrons_tried_in_either_method": [1, 3], "starts": {"HSE06": 3, "r²SCAN": 14}, "largest_force_ev_per_angstrom": 0.04, "relaxed_positions_of_atoms_that_moved_over_0.15_angstrom": {"N57": [4.09, 0.06, 9.23], "N61": [6.45, 2.0, 6.45], "N63": [6.95, 0.08, 8.72], "Ni108": [5.26, 0.51, 7.49]}}]}